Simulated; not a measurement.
{"formula": "GaGeAsSe", "space_group": "P3m1", "property": "Bader charges", "method": {"name": "r²SCAN+rVV10, with Bader's analysis of the density", "program": "our DFT code", "known_error": "In our tests on over 100 crystals, our DFT code's and VASP's mean charges of an element differed by 0.01 e in the median, and by about 0.3 e at most, in perchlorates, where our DFT code's match a calculation with all the electrons."}, "notes": ["A Bader charge is not an oxidation state: in a salt it's usually smaller, and in an alloy it also counts how the atoms share the space.", "Our own script averages the atoms' charges, and gives any maximum of the density on a bond between two like atoms of a non-metal or metalloid to those atoms."], "caution": "The crystal's structure or ground state is in some doubt; see the notes after the results.", "structure": {"cell": {"a": 3.777, "c": 7.911}, "sites": [["Ga", "1a", 0, 0, 0], ["Ge", "1a", 0, 0, 0.3064], ["As", "1b", "1/3", "2/3", 0.4479], ["Se", "1c", "2/3", "1/3", 0.857]], "relaxed_in": "r²SCAN+rVV10", "starting_structure": "a calculated one from the Alexandria database"}, "values": {"mean_charges_e": {"Ga": 0.83, "Ge": 0.23, "As": -0.33, "Se": -0.73}, "mean_basin_volumes_Å3": {"Ga": 16.3, "Ge": 20.9, "As": 29.0, "Se": 31.6}}, "ground_state": {"method": "r²SCAN+rVV10", "program": "our DFT code", "energy_above_hull_meV_per_atom": 29, "magnetic_order": "none"}, "notes_on_the_results": {"notes": ["The remaining notes are on the crystal's structure and ground state.", "At its size, the gap in r²SCAN+rVV10 is typically 20 to 40% too narrow, by our tests, and can be under half the real one."]}, "run_times": {"this_property": ["Our DFT code, r²SCAN+rVV10 single point with Bader charges (4 atoms, 450 k-points): 14 s on 4 vCPUs (AMD EPYC)."]}}